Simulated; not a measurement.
{"property": "XPS core-level shifts at a defect", "host": "zinc-blende InP", "formula": "InP", "space_group": "F-43m", "defect": "Sn on a site of In next to a vacancy of In", "symbol": "Sn_In–v_In(-2)", "charge": -2, "series": ["Core-level shifts of Sn in zinc-blende InP", "Core-level shifts of the host's atoms around a guest on a site of In next to a vacancy of In in zinc-blende InP"], "method": "Every value is calculated by DFT, and not measured, in the plane-wave PAW program VASP 6.6.1. The cell has 216 sites, on a lattice from r²SCAN in our DFT code, with one mean-value k-point, a cutoff of 320 eV and the PAW files In, P_GW and Sn_d. The start is the lowest state of this charge in an earlier search of many sites, shapes and spins, in r²SCAN and HSE06. Its relaxation is in the meta-GGA r²SCAN, as a closed shell. That state's bonds, charges and core levels are used to choose at most three atoms, within 5.5 Å of the defect. On that structure, r²SCAN, the screened hybrid HSE06 and the GGA PBEsol give each one's binding energy as the difference of two total energies (ΔSCF), without and with a whole core hole. Its electron leaves the cell, the valence electrons relax, and the atoms and the other core electrons are held. The hole has no spin, and there is no spin–orbit coupling. Such an energy holds a constant of the PAW file, so only its shift is given, from a reference in the same supercell. Our own code aligns each cell with the perfect one by its far atoms' core levels, and takes out the potential of a charged defect's images, as Kumagai and Oba's point charges (Phys. Rev. B 89, 195205) in the crystal's calculated static permittivity. Bader charges are from critic2, with the smooth valence density summed in the whole density's basins, so they can differ from all-electron ones. The warm-ups start from neutral atoms' density, which in a charged cell draws a harmless warning from VASP's mixer (BRMIX).", "definitions": "A positive shift is to a higher binding energy. It's that between two peaks of one sample, with one Fermi level, in the limit of few defects. A defect that moves the Fermi level also moves all the peaks together, which isn't counted. A charged defect's own potential is counted, with no screening by free carriers or by a nearby defect of the other sign. The initial-state part is from the Kohn–Sham core level in the ground state, and the screening part is the rest, which is negative where the electrons screen the hole better than at the reference. The final state is the one that an SCF with a closed shell reached, and there are no satellites, widths or intensities. Few atoms lie beside a dilute defect, so a shift doesn't show that its peak could be seen. A small v is a vacancy.", "lab_check": "This method missed its lab check, whose mark was a mean miss of 25%. On 36 shifts of a host's atom with one or two known bonds changed, r²SCAN's mean miss was 0.63 eV, or 56% of the measured shifts' mean size (59% in HSE06 and 52% in PBEsol). Of the 34 that were measured at 0.3 eV or more, it gave 33 the right sign and 1 almost no shift, but it gave the smaller shift of Si–H in silicon the wrong sign. All are lines of O, C, Si, Ge or As, so no metal's line was checked, and none was measured at a lone defect in a bulk crystal. They are of the same bond at a surface, at an interface or in a film, where its strain, screening and charge differ. Our shift was too large in 13 of the 14 where our defect was charged (mostly O–H), and too small in 15 of the 22 where it was neutral. On 6 shifts between two forms of a guest, mostly in heavily doped or implanted samples, r²SCAN's mean miss was 2.55 eV (89%), with every sign right. Most of that miss is from two shifts in SiO₂ between forms of opposite charge, which it made about 2.5 times too large.", "known_error": "In our tests in r²SCAN, a cell about twice as large moved 35 shifts at 16 charged defects by a mean 0.02 eV (1.5% of their mean size) and at most 0.08, and 12 shifts at 6 neutral ones by a mean 0.04 eV (6%) and at most 0.15, at a deep defect in silicon. A cutoff of 600 eV with harder PAW files for the light elements moved 20 shifts by a mean 0.01 eV (0.7%). Like atoms' core levels in the perfect cells differ by up to 0.04 eV, and mostly by under 0.01, so a shift of under 0.1 eV means little. Searching 61 defects again, with three times the random moves, found a lower state at 7 of their 183 stable charges (4%).", "notes": ["With one k-point, atoms that should be alike beside a deep defect in silicon can differ in their places and shifts, and the most shifted of them is the one given. This host's narrow gap probably gives it the same error.", "In our tests on a few gas molecules, the frozen core of this PAW file for P made P 2p shifts about 8% larger than all-electron ΔSCF's in PySCF."], "lines": [{"line": "Sn 3d", "atom": "Sn1", "which": "the defect's own Sn", "neighbours_in_r²SCAN": "4 P at 2.49 to 2.55 Å", "Bader_charge_in_r²SCAN_e": 0.97, "against": "the line of Sn_In(+1) in the same crystal", "shift_eV": {"r²SCAN": -0.88, "HSE06": -0.9, "PBEsol": -0.83}, "agreement_between_methods": "The three methods agree on the sign. They span 0.07 eV, or 8% of their mean size.", "parts_in_r²SCAN_eV": {"initial_state": -0.88, "screening": 0.0}, "alignment_and_images_included_in_r²SCAN_eV": -0.56, "reference_sites_in_r²SCAN": [{"neighbours": "4 P at 2.53 Å", "Bader_charge_e": 1.01}]}, {"line": "P 2p", "atom": "P5", "which": "the P whose bonds the defect changes most, or one of several such, which is on or near a site of its own, 2.3 Å from the nearest part of the defect", "neighbours_in_r²SCAN": "1 Sn at 2.49 Å and 2 In at 2.56 Å", "Bader_charge_in_r²SCAN_e": -0.64, "against": "the line of P in the perfect crystal", "shift_eV": {"r²SCAN": -0.56, "HSE06": -0.58, "PBEsol": -0.51}, "agreement_between_methods": "The three methods agree on the sign. They span 0.07 eV, or 13% of their mean size.", "parts_in_r²SCAN_eV": {"initial_state": -0.54, "screening": -0.02}, "alignment_and_images_included_in_r²SCAN_eV": -0.37, "reference_sites_in_r²SCAN": [{"neighbours": "4 In at 2.56 Å", "Bader_charge_e": -0.82}]}, {"line": "P 2p", "atom": "P4", "which": "of the P at and around the defect, the one with the largest initial-state shift, which is on or near a site of its own, 2.2 Å from the nearest part of the defect", "neighbours_in_r²SCAN": "3 In at 2.52 to 2.53 Å", "Bader_charge_in_r²SCAN_e": -0.67, "against": "the line of P in the perfect crystal", "shift_eV": {"r²SCAN": -1.05, "HSE06": -1.08, "PBEsol": -0.95}, "agreement_between_methods": "The three methods agree on the sign. They span 0.13 eV, or 13% of their mean size.", "parts_in_r²SCAN_eV": {"initial_state": -1.01, "screening": -0.04}, "alignment_and_images_included_in_r²SCAN_eV": -0.36, "reference_sites_in_r²SCAN": [{"neighbours": "4 In at 2.56 Å", "Bader_charge_e": -0.82}]}], "structure_in_r²SCAN": {"shape": "One Sn lies on a 4-fold site of In, with 4 P at 2.49 to 2.55 Å. A 4-fold site of In is empty, 4.09 Å from the Sn.", "largest_force_eV_per_Å": 0.02, "triplet_above_the_closed_shell_at_this_structure_and_k_point_eV": 1.48, "nearest_and_most_shifted_atoms": {"columns": "atom, x, y and z (Å from the defect's middle), Bader charge (e), and initial-state shift (eV; In 3d, P 2p and Sn 3d) from its own site in the perfect crystal, or for one of the defect's own atoms from its reference. The initial-state shifts of In are rough here, with the d shell frozen, which has moved them by up to 0.6 eV, or more than their size", "rows": ["Sn1 -1.444 -0.037 1.444 +0.97 -0.88", "P2 0.189 1.293 -2.716 -0.65 -0.96", "P3 2.723 1.306 -0.183 -0.66 -0.99", "P4 2.709 -1.241 -2.717 -0.67 -1.01", "P5 0.107 -1.205 -0.113 -0.64 -0.54", "P6 -2.928 1.492 0.049 -0.84 -0.12", "P7 -0.048 1.491 2.928 -0.84 -0.12", "P8 -2.967 -1.411 2.968 -0.84 +0.01", "In9 1.369 -2.815 1.430 +0.80 -0.46", "In10 -1.433 -2.818 -1.370 +0.80 -0.46", "In11 -1.369 2.890 -1.550 +0.79 -0.52", "In12 1.552 2.896 1.376 +0.79 -0.52", "In13 4.291 -0.052 -4.292 +0.79 -0.61", "In14 1.360 2.884 -4.297 +0.79 -0.63", "In15 -1.396 0.134 -4.306 +0.79 -0.62", "In16 4.301 -2.811 -1.548 +0.79 -0.64", "In17 4.308 0.139 1.399 +0.79 -0.62", "In18 4.303 2.890 -1.357 +0.79 -0.64", "In19 1.546 -2.816 -4.305 +0.79 -0.64"]}, "references": {"Sn_In(+1)": "One Sn lies on a 4-fold site of In, with 4 P at 2.53 Å."}, "primitive_cell_Å": ["2.9534 -2.9534 0.0000", "-2.9534 0.0000 -2.9533", "2.9534 2.9534 0.0000"], "supercell_matrix": [[-3, -6, -3], [-3, 0, 3], [-3, 0, -3]], "nearest_image_Å": 17.7}, "run_times": ["r²SCAN relaxation in VASP, with core levels and a triplet's single point, 2 runs (215 to 216 atoms): 741 to 1,449 s each on 16 vCPUs (AMD EPYC, Intel Xeon).", "r²SCAN relaxation of the perfect cell in VASP, with core levels (216 atoms): 286 s on 16 vCPUs (Intel Xeon).", "r²SCAN single point in VASP, and its Bader charges in critic2, 3 runs (215 to 216 atoms): 382 to 501 s each on 16 vCPUs (AMD EPYC, Intel Xeon).", "r²SCAN single points without a core hole and with each, in VASP, from a semilocal warm-up, 3 runs (215 to 216 atoms): 763 to 2,639 s each on 16 vCPUs (AMD EPYC).", "HSE06 single point without a core hole, in VASP, from a semilocal warm-up, 3 runs (215 to 216 atoms): 1,740 to 2,159 s each on 16 vCPUs (AMD EPYC, Intel Xeon).", "HSE06 single point with a core hole, in VASP, from a semilocal warm-up, 5 runs (215 to 216 atoms): 1,463 to 2,738 s each on 16 vCPUs (AMD EPYC, Intel Xeon).", "PBEsol single points without a core hole and with each, in VASP, from a semilocal warm-up, 3 runs (215 to 216 atoms): 291 to 1,072 s each on 16 vCPUs (AMD EPYC).", "PBEsol single point without a core hole, in VASP, from a semilocal warm-up (216 atoms): 126 s on 16 vCPUs (Intel Xeon)."]}